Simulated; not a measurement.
{"formula": "VSbF5", "space_group": "C2/c", "property": "lattice thermal conductivity", "of": {"temperature_K": 300}, "method": {"name": "harmonic phonons by finite displacements in r²SCAN+U", "program": "Our DFT code for the forces and phonopy 4.13 for the interpolation, with our own scripts for the force constants and sums", "known_error": "In our tests of r²SCAN, 11 of 136 crystals with a measured structure had an imaginary mode, and in 7 crystals whose lowest mode was at 20i to 73i cm⁻¹, VASP's lay within 9 cm⁻¹ of it."}, "notes": ["Wavevectors q are in the reciprocal axes of the conventional cell.", "The values leave out spin–orbit coupling.", "The remaining notes are on the crystal's structure and ground state.", "In our tests on five chlorides and bromides, the gap in r²SCAN with a U was up to 1.5 eV too narrow. We have tested no fluoride, whose gap may be several eV too narrow.", "r²SCAN+U can choose the wrong magnetic order, or give one to a crystal that really has none."], "caution": "Some of these results are doubtful; see the notes after them.", "structure": {"cell": {"a": 8.434, "b": 6.785, "c": 7.943, "beta": 110.19}, "sites": [["V", "4a", 0, 0, 0], ["Sb", "4e", 0, 0.4957, 0.25], ["F", "4e", 0, 0.0688, 0.25], ["F", "8f", 0.0486, 0.3025, 0.5902], ["F", "8f", 0.2438, 0.4342, 0.9092]], "relaxed_in": "r²SCAN+U (U = 1 eV on V)", "starting_structure": "a calculated one from the Alexandria database"}, "values": {"conductivity_W_per_m_K": null}, "ground_state": {"method": "r²SCAN+U", "program": "our DFT code", "energy_above_hull_meV_per_atom": 135, "magnetic_order": "antiferromagnetic"}, "notes_on_the_results": {"notes": ["No conductivity was calculated, since the Boltzmann equation needs every phonon to be real.", "There are imaginary modes at 1 of the 7 wavevectors that were calculated. The lowest calculated mode is 33i cm⁻¹ at q = (2/3, 0, −1/3). It has 60% of its kinetic energy on F and 30% on Sb. F moves furthest. So the crystal would distort at 0 K, unless zero-point motion prevents it. Heat can make such a structure stable, which harmonic phonons can't show."]}, "run_times": {"this_property": ["Our DFT code, r²SCAN+U single point, 130 runs (spin-polarised): from 14 s (14 atoms, 128 k-points) to 3.5 min (42 atoms, 50 k-points) on 16 vCPUs, summing to 2.1 h.", "Our DFT code, PBEsol+U single point (14 atoms, 48 k-points, spin-polarised): 13 s on 4 vCPUs (AMD EPYC).", "Our DFT code, PBEsol+U single point (14 atoms, 192 k-points, spin-polarised): 11 s on 16 vCPUs (AMD EPYC).", "Our DFT code, PBEsol+U relaxation (14 atoms, 48 k-points, spin-polarised, 8 steps): 11 s on 16 vCPUs (AMD EPYC).", "Our DFT code, PBEsol+U single point with band energies, 2 runs (14 atoms, 192 k-points, spin-polarised): 13 s (bands at 53 k-points) and 17 s (bands at 169 k-points) on 16 vCPUs (AMD EPYC).", "Our DFT code, PBEsol+U DFPT permittivity and Born charges with their ground state (14 atoms, 128 k-points, further k-points of its own for the field's response, spin-polarised): 42 s on 16 vCPUs (AMD EPYC).", "phonopy, phonon spectrum and thermal properties from given force constants (14 atoms): 5 s on 4 vCPUs (AMD EPYC).", "phonopy, phonon density of states from given force constants (14 atoms): 2 s on 4 vCPUs (AMD EPYC).", "Together these used 34 vCPU-hours."]}}